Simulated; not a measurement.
{"series": "TiF2* → TiF* + F* on Al₃Ti(110)", "what_changes": "the layer that covers the face", "about": "These values are gathered from the members' own records, and the series may have further members that aren't given here. A pair of members is compared in the methods that have both. The methods disagree on it if two put it in opposite orders, each by more than any stated margin, and it's otherwise too close to tell if one is within that margin. Signs are counted likewise. A percentage is null where the mean size is within the margin. Agreement between methods doesn't show that they're right.", "quantities": [{"quantity": "the top above the reactants, in eV", "methods_and_checks": ["Plane-wave PAW DFT. rev-vdW-DF2 made the structures and vibrations, from starts that learned potentials proposed, and r²SCAN+rVV10, optB88-vdW and RPBE are single points on those structures. optB88-vdW is close kin to rev-vdW-DF2, so their agreement shows little. RPBE has no dispersion, so it binds large fragments too weakly, to the slab and to each other. A star marks what is adsorbed. Energies are electronic, with no zero-point energy unless they say so. PET-MAD ran with D3 dispersion. A covered cell keeps its whole layer, and no barrier to getting through that is counted. Against 15 barriers of small molecules on Ru, Rh, Ir and NiAl, derived from measurements (three are those of functionals that match molecular beams, one of them RPBE), the mean absolute error was 0.41 eV (46% of the mean size) in rev-vdW-DF2, 0.50 (55%) in r²SCAN+rVV10, 0.35 (39%) in optB88-vdW and 0.16 (18%) in RPBE. On average rev-vdW-DF2 put the 7 from the gas 0.56 eV (77%) too low, the 5 splittings on the surface 0.29 eV (31%) too low and the 3 recombinations 0.28 eV (22%) too high. In rev-vdW-DF2, 29 differences between them of over 0.2 eV (0.87 on average) were 58% off, and 86% had the right sign. So rev-vdW-DF2 missed our pass mark (0.2 eV and 25%, with differences under 50% off and 85% right in sign). RPBE met it. Trends between faces are barely tested. No measured case had a halogen, a precursor or a large ligand, or was on Mo or a silicide. That check is of clean faces. Among spectators only two values were checked, water's binding among O on Ru and CO's barrier to burning among O on Rh (with 0.44 of a layer, against the measured 0.5), and the mean absolute error was 0.18 eV (20% of the mean size) in rev-vdW-DF2, 0.33 (37%) in r²SCAN+rVV10, 0.18 (21%) in optB88-vdW and 0.27 (30%) in RPBE. These are too few for a pass."], "members": [{"member": "none", "rev-vdW-DF2": 1.07, "r²SCAN+rVV10": 0.98, "optB88-vdW": 1.08, "RPBE": 0.76}, {"member": "C*, 15 in the cell, or 10.7 a nm²", "note": "The saddle's mode hardly changes the reacting Ti–F distance, so it's mainly another motion, such as a turn, a slide or an approach to the slab. Its own record lists doubts. ", "rev-vdW-DF2": 0.68, "r²SCAN+rVV10": 0.77, "optB88-vdW": 0.69, "RPBE": 0.37}], "agreement": {"margin": 0.05, "all methods but RPBE": {"on_each_member's_sign": {"agree": 2, "disagree": 0}, "on_each_pair's_order": {"agree": 1, "disagree": 0}}, "all methods": {"on_each_member's_sign": {"agree": 2, "disagree": 0}, "on_each_pair's_order": {"agree": 1, "disagree": 0}}, "r²SCAN+rVV10 against rev-vdW-DF2": {"on_each_member's_sign": {"agree": 2, "disagree": 0}, "on_each_pair's_order": {"agree": 1, "disagree": 0}, "mean_difference": 0.0, "mean_absolute_difference_as_percent_of_the_mean_size": 10.3, "mean_absolute_difference_in_changes_between_members_as_percent_of_their_mean_size": 46.2}, "optB88-vdW against rev-vdW-DF2": {"on_each_member's_sign": {"agree": 2, "disagree": 0}, "on_each_pair's_order": {"agree": 1, "disagree": 0}, "mean_difference": 0.01, "mean_absolute_difference_as_percent_of_the_mean_size": 1.1, "mean_absolute_difference_in_changes_between_members_as_percent_of_their_mean_size": 0.0}, "RPBE against rev-vdW-DF2": {"on_each_member's_sign": {"agree": 2, "disagree": 0}, "on_each_pair's_order": {"agree": 1, "disagree": 0}, "mean_difference": -0.31, "mean_absolute_difference_as_percent_of_the_mean_size": 35.4, "mean_absolute_difference_in_changes_between_members_as_percent_of_their_mean_size": 0.0}}}]}